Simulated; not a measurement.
{"material": "amorphous Ge₂₈As₁₀Si₁₀Se₅₂", "nominal_atomic_percent": {"As": 10.0, "Ge": 28.0, "Se": 52.0, "Si": 10.0}, "how_its_cells_were_made": "A learned potential (a NEP) cooled 6 melts of about 100 atoms (starting temperature 1200 K) at 0.7 K/ps, under 0.3 GPa, and another, PET-MAD, annealed them. VASP, in r²SCAN+rVV10 without spin, then relaxed each glass's atoms and volume at 0 K. The melts were cooled under a load, which was chosen to bring six trial glasses near their measured densities. So fast a quench leaves more disorder than a real glass has, and the composition may really crystallise or unmix.", "cell": "Number 4 of 6. One cell's values scatter about the glass's.", "atoms_in_the_cell": {"As": 10, "Ge": 28, "Se": 52, "Si": 10}, "structure": {"method": "A learned potential's quench, last relaxed in r²SCAN+rVV10 by our DFT code.", "cubic_cell_side_angstrom": 13.938, "positions_angstrom": {"As": [[7.22, 7.14, 4.89], [2.83, 10.86, 4.56], [13.89, 1.05, 0.37], [11.36, 0.95, 10.43], [9.67, 5.28, 6.93], [7.72, 4.23, 1.46], [8.17, 7.25, 7.23], [9.31, 7.74, 3.66], [8.55, 3.32, 8.19], [12.71, 13.23, 9.3]], "Ge": [[7.54, 10.14, 12.24], [10.96, 11.2, 3.25], [13.12, 0.42, 7.11], [5.42, 4.37, 2.23], [13.89, 4.34, 3.41], [2.41, 0.46, 9.16], [10.57, 5.49, 3.61], [7.63, 2.24, 0.15], [10.8, 2.56, 8.7], [11.31, 10.2, 13.16], [13.53, 2.11, 10.81], [9.4, 4.57, 12.09], [0.39, 11.05, 1.32], [12.29, 3.66, 0.55], [9.11, 12.73, 1.01], [5.05, 5.6, 4.49], [3.53, 10.81, 13.42], [6.04, 6.35, 13.33], [9.32, 2.94, 3.34], [1.13, 13.72, 2.4], [6.67, 11.91, 9.71], [1.43, 13.27, 7.08], [4.86, 6.95, 10.04], [9.64, 6.55, 13.62], [9.7, 8.78, 5.88], [11.08, 4.52, 10.19], [2.42, 2.03, 2.75], [6.97, 4.59, 11.85]], "Se": [[11.09, 11.6, 8.66], [13.15, 4.39, 11.38], [4.15, 5.74, 0.71], [9.29, 0.89, 5.01], [12.2, 2.59, 6.75], [2.72, 2.8, 12.72], [8.63, 10.58, 2.12], [7.17, 0.09, 1.08], [7.67, 7.47, 0.75], [10.39, 8.27, 12.07], [5.77, 1.44, 6.15], [0.64, 4.98, 1.12], [9.72, 11.98, 12.73], [12.82, 6.15, 4.43], [7.68, 4.09, 4.88], [1.85, 3.54, 4.55], [1.99, 13.25, 11.25], [0.82, 10.08, 3.55], [6.0, 9.18, 4.58], [6.57, 5.37, 9.64], [2.67, 13.27, 5.05], [11.36, 6.15, 1.25], [3.3, 12.93, 1.19], [2.35, 9.62, 10.34], [7.98, 10.0, 9.76], [7.85, 13.9, 8.99], [8.87, 11.08, 5.92], [12.08, 9.02, 6.19], [4.97, 12.09, 8.01], [10.89, 6.42, 8.79], [11.03, 13.43, 2.11], [1.51, 9.03, 0.0], [4.53, 4.82, 6.7], [0.73, 11.02, 7.55], [5.98, 12.13, 11.93], [4.72, 8.31, 8.07], [5.29, 8.24, 12.0], [3.32, 7.33, 4.59], [1.03, 2.37, 8.92], [4.81, 2.13, 2.63], [4.46, 1.59, 9.46], [13.54, 7.61, 10.86], [5.95, 12.55, 3.95], [12.07, 9.7, 1.42], [2.87, 5.77, 10.5], [12.37, 2.62, 2.93], [9.89, 2.52, 13.26], [12.25, 12.86, 5.39], [13.12, 11.17, 11.94], [4.92, 9.82, 1.32], [1.23, 7.07, 7.51], [6.22, 2.37, 12.19]], "Si": [[5.78, 0.3, 8.11], [1.16, 1.15, 12.33], [7.44, 10.86, 4.16], [1.59, 7.51, 9.74], [3.41, 6.84, 6.82], [4.26, 11.47, 2.71], [1.5, 2.85, 0.72], [7.93, 2.2, 6.16], [12.46, 11.16, 6.88], [0.64, 9.39, 11.85]]}}, "density": {"method": "The volume that VASP's r²SCAN+rVV10 gave after the learned potential's quench.", "known_error": "It was about 4% under the measured density in 32 chalcogenide glasses and films.", "g_per_cm3": 4.4}, "thermal_conductivity": {"method": "Calculated by the harmonic theory of Allen and Feldman, in r²SCAN+rVV10 without spin, by our plane-wave PAW DFT code. That relaxed the cell's atoms again at its volume, to 0.003 eV/Å, and found its force constants by perturbation theory, at 300 eV and Γ. They were interpolated to 4×4×4 wavevectors, with the long-ranged forces of the Born charges. A mode's diffusivity sums its couplings to the others by the heat flux, and we gave that sum's delta function a Gaussian's standard deviation of 0.45 meV, which is four spacings of the lower half of the modes. The modes have Bose–Einstein statistics, and the structure is frozen at every temperature. Anharmonicity, the long free paths of sound waves, any electrons' heat and a film's interfaces are left out.", "known_error": "It usually reads low, and it failed its check on changes. For about 35 chalcogenide glasses and films at room temperature, it gave a median of about 0.75 of the measured value, and 0.6 to 1.15 for eight in ten. Most bulk selenides read about 0.7, as did Ge₂Sb₂Te₅, the best-measured film, while one laboratory's films and two Te-rich glasses mostly read high. It followed the changes among bulk Ge–Ga–Se glasses, but among like tellurides it did worse than assuming none. Other temperatures are unchecked, and many such glasses soften or crystallise below 600 K.", "at_300_k_w_per_m_k": 0.18, "along_x_y_and_z_at_300_k_w_per_m_k": [0.193, 0.161, 0.186], "by_temperature_w_per_m_k": {"100 K": 0.16, "150 K": 0.171, "200 K": 0.176, "250 K": 0.179, "300 K": 0.18, "400 K": 0.182, "500 K": 0.182, "600 K": 0.183}}, "dielectric_response": {"method": "Perturbation theory in r²SCAN+rVV10 by our DFT code, on one shifted k-point, with the ions' part from the harmonic modes at Γ. One soft mode can dominate that part in a cell.", "known_error": "These weren't checked against measurements, and defect levels in a quenched cell's gap can inflate them. In 99 chalcogenide cells the electronic constant was a median 6% above that of a method in VASP, and the static one 9%. In this cell, the program warned that the k-points may be too few for this response.", "electronic_dielectric_constant": 8.77, "static_dielectric_constant": 13.3, "mean_born_charges_e": {"As": -0.15, "Ge": 2.16, "Se": -1.58, "Si": 2.3}}, "run_times": ["r²SCAN+rVV10 relaxation, perturbation theory with a field and Allen–Feldman sums in our DFT code (100 atoms): 852 s on 16 vCPUs (AMD EPYC)."]}